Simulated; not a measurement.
{"formula": "La3IrPt2Zn3", "space_group": "P-62m", "property": "Mössbauer parameters", "of": {"nucleus": "193Ir"}, "method": {"name": "r²SCAN", "program": "our DFT code", "known_error": "In our tests its isomer shifts missed 7 measured ones by 0.12 mm/s on average, of a range of 2.5, but none was in an alloy."}, "notes": ["The parameters are for atoms at rest. They are calculated with harder PAW data than usual. Velocities are for the γ ray of 73 keV. The splitting has the sign of eQVzz, for the ground level's tabulated quadrupole moment Q of +751 mb (Stone, IAEA, INDC(NDS)-0833, 2021).", "The isomer shift is against Ir metal, from the density at the nucleus by a straight line that is fitted to the measured shifts of 7 sites. So few sites make the known error itself unsure, and five of them are complex ions, which we calculated in salts of our own choice. We have compared this nucleus's splitting with measurement in only one oxide, where they agreed.", "Spin–orbit coupling is left out, which can move the gradients at and beside Ir and Pt. In our tests it moved some heavy elements' by next to nothing, and Bi's in Bi₂Se₃ by over half.", "In our repeats, our DFT code's and VASP's largest splittings of this nucleus differed by over a quarter in 8 of 34 crystals."], "caution": "Some of these results are doubtful; see the notes after them.", "values": {"sites": {"Ir": {"isomer_shift_mm_per_s": 1.07}}}, "structure": {"cell": {"a": 7.402, "c": 4.093}, "sites": [["La", "3f", 0.4086, 0, 0], ["Ir", "1a", 0, 0, 0], ["Pt", "2d", "1/3", "2/3", 0.5], ["Zn", "3g", 0.7743, 0, 0.5]], "relaxed_in": "r²SCAN", "starting_structure": "a calculated one from the Open Quantum Materials Database"}, "ground_state": {"method": "r²SCAN", "program": "our DFT code", "energy_above_hull_meV_per_atom": 10, "magnetic_order": "none"}, "notes_on_the_results": {"notes": ["At Ir, a coarser mesh of k-points changes the quadrupole splitting by 0.05 mm/s.", "So its gradient, in 10²¹ V/m², isn't given as a value: Vzz = −1.04 along c and η = 0.", "By Löwdin's projections, Ir's d orbitals hold 8.43 electrons, and dxy + dx²−y² − (dxz + dyz)/2 − dz² is −0.03, with z along the axis of Vzz. These counts move charge from anions to cations, so they compare only between sites with like neighbours, and to about 0.03 electron. A positive imbalance makes Vzz more positive, but uneven p orbitals, which aren't counted, often outweigh it."]}, "run_times": {"this_property": ["Our DFT code, r²SCAN single point with electric field gradients (9 atoms, 2,420 k-points, 800 eV cutoff): 1.7 min on 16 vCPUs (AMD EPYC).", "Our DFT code, r²SCAN single point with electric field gradients (9 atoms, 1,296 k-points, 800 eV cutoff): 3.1 min on 4 vCPUs (AMD EPYC).", "Our DFT code, r²SCAN single point (9 atoms, 588 k-points): 42 s on 4 vCPUs (AMD EPYC).", "Together these used 43 vCPU-minutes."]}}